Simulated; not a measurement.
{"formula": "Fe6Si", "space_group": "R-3m", "property": "surface energy and work function", "of": {"face": "(0 0 0 1)", "terminations": ["Si, with Fe at 0.83 Å beneath it as cut", "Fe, with Fe at 0.77 Å, Fe at 1.64 Å, Fe at 2.43 Å and Fe at 3.29 Å beneath it as cut"]}, "method": {"name": "r²SCAN on a slab", "program": "dft", "known_error": "In our r²SCAN tests on four faces of Fe and Ni, work functions were 0.25 to 1.0 eV too low, and Fe's mean surface energy matched measurement; other magnets' are untested."}, "notes": ["The slab was started in the crystal's magnetic order, and no other was tried at the face.", "The surface stress is rough: in our test on one face of a metal, it went from 0.8 to 1.9 N/m with the mesh and the thickness.", "The moments are sizes, for each element's outermost atoms, however deep those lie. Each is within a sphere whose radius is about 0.4 of its atom's shortest bond, so a change in that bond at the face changes the value by that alone.", "The cut breaks 49.9 Fe–Si (2.47 to 2.82 Å) and 35.6 Fe–Fe (2.43 to 2.86 Å) bonds per nm², for the two new faces together.", "The slab's two sides differ, so its energy and stress are their means, and any pair of numbers is in the order of the terminations.", "The slab is bare and stoichiometric. A learned potential (PET-OMat) chose its cut and starting positions, from which r²SCAN relaxed it, with its middle held. A reconstruction may have been missed, and no other thickness was tried.", "The remaining notes are on the crystal's structure and ground state.", "r²SCAN puts the magnetic metals Cr, Fe and Co too low in energy beside many of their compounds, so one that has been made can seem unstable, most of all where that element is among its competing phases.", "r²SCAN can give a metal moments that are too large, or that the real one lacks, and can choose the wrong order."], "values": {"mean_surface_energy_J_per_m2": 2.45, "work_function_eV": [4.82, 3.64], "mean_tensile_surface_stress_averaged_over_directions_N_per_m": 0.9, "outer_atoms_move_out_from_slab_middle_A": [{"Si": -0.24}, {"Fe": -0.1}], "moment_within_spheres_of_topmost_atoms_μB": [{"Fe": 2.49}, {"Fe": 2.99}], "their_moment_within_spheres_in_the_crystal_μB": [{"Fe": 2.44}, {"Fe": 2.44}]}, "structure": {"cell": {"a": 4.026, "c": 17.177}, "sites": [["Fe", "6c", 0, 0, 0.1437], ["Fe", "6c", 0, 0, 0.285], ["Fe", "6c", 0, 0, 0.4267], ["Si", "3a", 0, 0, 0]], "relaxed_in": "r²SCAN", "starting_structure": "a guess, made by putting other elements into another crystal's structure, and relaxing or resizing it with learned potentials", "slab": {"atoms": 14, "thickness_A": 11.5, "surface_cell": {"a": 4.03, "b": 4.03, "gamma": 120.0}}}, "ground_state": {"method": "r²SCAN", "program": "dft", "energy_above_hull_meV_per_atom": 3, "magnetic_order": "ferromagnetic"}, "notes_on_the_results": {"notes": ["Another cut of this face gives 2.37 J/m², as the mean of its two sides.", "Another cut of this face gives 2.36 J/m²."]}, "run_times": {"this_property": ["The learned potential PET-OMat, first guess at the structure, which DFT may not use (7 atoms): 9 s on 4 vCPUs (Intel Xeon).", "The learned potential PET-OMat, screening and relaxations of candidate slabs, 3 runs (at most 96 atoms): from 29 s (1 face) to 1.9 min (16 faces) on 16 vCPUs, summing to 3.0 min.", "r²SCAN relaxation in a fixed cell, 7 runs (spin-polarised, cell with vacuum): from 20 s (14 atoms, 81 k-points, 5 steps) to 6.5 min (56 atoms, 30 k-points, 5 steps) on 16 vCPUs, summing to 17 min.", "r²SCAN single point, 13 runs (spin-polarised): from 16 s (14 atoms, 196 k-points, cell with vacuum) to 6.3 min (56 atoms, 63 k-points, cell with vacuum) on 16 vCPUs, summing to 25 min.", "Together these used 12 vCPU-hours.", "These runs were for 7 cuts of its faces together."]}}